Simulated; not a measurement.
{"formula": "Hf2TaSn", "space_group": "P4/mmm", "property": "orbital make-up of the electronic states", "method": {"name": "r²SCAN, with Löwdin's projections of the states", "program": "our DFT code", "known_error": "In our tests on 61 crystals, our DFT code and VASP agreed within 0.05 eV on a centre and 1 point on a share nine times in ten, but another choice of orbitals often changes a share by 10 to 60% of itself, and typically moves a centre by 0.1 eV, or by 0.3 for an early metal's d and 0.7 for a metal's p."}, "notes": ["Our DFT code projects the states on free atoms' orbitals, made orthogonal by Löwdin's method, and our own script averages over energy, so counts and shares are approximate.", "A shell's centre is the mean energy of the middle 80% of its filled states, over all its element's atoms, and its marks are the means around their 10% and 90% points. Its count includes its share of the bonds, so a formally empty shell has one too.", "Energies are from the Fermi level, and states are counted down to −17 eV. A shell may have gaps between its marks, so its centre is a mean and needn't be a level. Weight in a distant band can pull a mark far out, and the centre too.", "Densities of states are of both spins, and are converged to about 5%, except beside narrow peaks and in dips. Those at the Fermi level are averaged over about 0.1 eV, so beside a steep edge they take in its tail.", "The rest of the states lies in shells that aren't named, such as most elements' outer s, or in no orbital, as between the atoms. Most metals' empty p shells aren't projected on, so their neighbours' counts and shares take in part of that weight.", "These states are calculated without spin–orbit coupling, which would split Hf 5d, Sn 5p and Ta 5d."], "values": {"filled_shells": {"Hf 5d": {"electrons_per_atom": 3.1, "centre_eV": -1.83, "lower_mark_eV": -4.9, "upper_mark_eV": -0.4}, "Ta 5d": {"electrons_per_atom": 4.1, "centre_eV": -1.34, "lower_mark_eV": -3.3, "upper_mark_eV": -0.3}, "Sn 5s": {"electrons_per_atom": 1.3, "centre_eV": -8.18, "lower_mark_eV": -9.7, "upper_mark_eV": -4.7}, "Sn 5p": {"electrons_per_atom": 3.0, "centre_eV": -3.04, "lower_mark_eV": -5.9, "upper_mark_eV": -0.7}}, "states_at_the_fermi_level_per_eV_per_atom": 0.55, "mean_states_per_eV_per_atom_in_ranges_from_the_fermi_level": {"−1.5 to 0 eV": 1.1, "−0.3 to 0 eV": 0.7, "0 to 0.3 eV": 0.5, "0 to 1.5 eV": 0.53}, "shares_at_the_fermi_level_percent": {"Hf 5d": 52, "Ta 5d": 34, "Sn 5p": 8, "Sn 5s": 1, "the rest": 4}, "states_at_the_fermi_level_per_eV_per_atom_of_its_element": {"Hf 5d": 0.57, "Ta 5d": 0.76, "Sn 5s": 0.015, "Sn 5p": 0.19}}, "structure": {"cell": {"a": 3.591, "c": 6.397}, "sites": [["Hf", "2g", 0, 0, 0.2403], ["Ta", "1c", 0.5, 0.5, 0], ["Sn", "1d", 0.5, 0.5, 0.5]], "relaxed_in": "r²SCAN", "starting_structure": "a calculated one from the Alexandria database"}, "ground_state": {"method": "r²SCAN", "program": "our DFT code", "energy_above_hull_meV_per_atom": 58, "magnetic_order": "none"}, "notes_on_the_results": {"notes": ["Within 1.5 eV of the Fermi level the density of states, per eV and atom and averaged over about 0.1 eV, is highest (1.55) at −1.00 eV. It stays above half of that from −1.28 to −0.23 eV. Within 1.5 eV of the Fermi level it is lowest (0.41) at +1.10 eV."]}, "run_times": {"this_property": ["Our DFT code, r²SCAN single point with density of states (4 atoms, 600 k-points, 3,564-point k-mesh for the density of states): 29 s on 4 vCPUs (AMD EPYC)."]}}